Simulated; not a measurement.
{"formula": "C6H6CdN10O2S", "space_group": "P-1", "property": "surface energy and band edges", "of": {"face": "(1 0 2)", "termination": "N, with C2H2N at 0.18 Å beneath it as cut"}, "method": {"name": "r²SCAN+rVV10 on a slab, with HSE06 for the band edges that are marked so", "program": "dft", "known_error": "In our tests on ten faces, ionisation energies were on average 0.4 eV off in HSE06 and 0.8 in r²SCAN, and up to 1.1 and 1.7 too low (MgO), and seven faces' affinities 0.3 and 0.4 eV off on average, and up to 0.9 and 1.2; the surface energy is untested."}, "notes": ["The band edges are the crystal's own, and leave out the face's states in the gap.", "Layers, chains or molecules can stay where the learned potential left them, with forces under the limit, so the outer atoms' moves are unsure.", "The cut breaks 2.7 Cd–N (2.33 Å) and 1.3 N–S (1.67 Å) bonds per nm², for the two new faces together.", "The slab is bare and stoichiometric. A learned potential (PET-OMat) chose its cut and starting positions, from which r²SCAN+rVV10 relaxed it, with its middle held. A reconstruction may have been missed.", "The remaining notes are on the crystal's structure and ground state.", "r²SCAN makes azides too stable beside N₂. So an azide can seem stable though the real one would release energy by giving off N₂.", "The gap in r²SCAN+rVV10 is typically 20 to 30% too narrow, by our tests."], "caution": "Some of these results are doubtful; see the notes after them.", "values": {"surface_energy_J_per_m2": 0.37, "ionisation_energy_eV": 6.43, "electron_affinity_eV": 3.13, "ionisation_energy_hse06_eV": 6.93, "electron_affinity_hse06_eV": 2.71, "gap_at_face_eV": 2.19, "filled_surface_states_above_valence_top_eV": 0.24, "empty_surface_states_below_conduction_bottom_eV": 0.86, "tensile_surface_stress_averaged_over_directions_N_per_m": 0.2, "outer_atoms_move_out_from_slab_middle_A": {"N": -1.03}}, "structure": {"cell": {"a": 6.535, "b": 9.841, "c": 10.751, "alpha": 64.88, "beta": 81.98, "gamma": 89.3}, "sites": [["Cd", "2i", 0.2335, 0.0103, 0.072], ["C", "2i", 0.0056, 0.3831, 0.183], ["C", "2i", 0.0976, 0.8569, 0.7485], ["C", "2i", 0.1493, 0.3125, 0.1312], ["C", "2i", 0.2521, 0.6728, 0.3368], ["C", "2i", 0.2792, 0.602, 0.4721], ["C", "2i", 0.3145, 0.8514, 0.3954], ["O", "2i", 0.4197, 0.5442, 0.7347], ["O", "2i", 0.4885, 0.1783, 0.364], ["N", "2i", 0.0834, 0.1642, 0.1745], ["N", "2i", 0.0784, 0.1486, 0.8793], ["N", "2i", 0.1518, 0.7256, 0.7401], ["N", "2i", 0.1659, 0.1895, 0.7628], ["N", "2i", 0.2438, 0.2298, 0.6489], ["N", "2i", 0.2734, 0.8266, 0.2913], ["N", "2i", 0.3192, 0.7174, 0.5091], ["N", "2i", 0.324, 0.6388, 0.0059], ["N", "2i", 0.3795, 0.758, 0.9858], ["N", "2i", 0.4354, 0.8829, 0.9632], ["H", "2i", -0.0053, 0.4979, 0.1684], ["H", "2i", 0.1954, 0.959, 0.6989], ["H", "2i", 0.222, 0.6238, 0.2681], ["H", "2i", 0.2935, 0.3605, 0.0646], ["H", "2i", 0.2774, 0.4849, 0.5439], ["H", "2i", 0.3449, 0.959, 0.3952], ["S", "2i", 0.3772, 0.6971, 0.6623]], "relaxed_in": "r²SCAN+rVV10", "starting_structure": "a measured one from the Crystallography Open Database", "slab": {"atoms": 260, "thickness_A": 20.8, "surface_cell": {"a": 9.84, "b": 15.72, "gamma": 73.7}}}, "ground_state": {"method": "r²SCAN+rVV10", "program": "dft", "energy_above_hull_meV_per_atom": 405, "magnetic_order": "none"}, "notes_on_the_results": {"notes": ["Relaxing moves N atoms by up to 2.3 Å, so the values are of a face that has rearranged, and may no longer end as it was cut.", "Another cut of this face, which the learned potential puts about as low or lower, wasn't calculated to the end or failed a check."]}, "run_times": {"this_property": ["The learned potential PET-OMat, first guess at the structure, which DFT may not use (52 atoms): 32 s on 4 vCPUs (AMD EPYC).", "The learned potential PET-OMat, screening and relaxations of candidate slabs, 5 runs: from 13 s (at most 128 atoms) to 16 min (at most 200 atoms, 1 face) on 16 vCPUs, summing to 47 min.", "r²SCAN+rVV10 relaxation in a fixed cell, 10 runs (cell with vacuum): from 64 s (156 atoms, 4 k-points, 7 steps) to 9.3 min (156 atoms, 16 k-points, 18 steps) on 16 vCPUs, summing to 37 min.", "r²SCAN+rVV10 single point, 17 runs: from 10 s (52 atoms, 30 k-points) to 2.3 min (156 atoms, 30 k-points, cell with vacuum) on 16 vCPUs, summing to 13 min.", "r²SCAN+rVV10 single point with band energies, 6 runs: from 6 s (52 atoms, 12 k-points, bands at 1 k-point) to 3.8 min (260 atoms, 6 k-points, bands at 14 k-points, cell with vacuum) on 16 vCPUs (AMD EPYC), summing to 9.2 min.", "HSE06 single point with band energies (52 atoms, 12 k-points, bands at 2 k-points): 30 s on 32 vCPUs (AMD EPYC).", "HSE06 single point, 4 runs (cell with vacuum): from 64 s (104 atoms, 4 k-points) to 3.5 min (104 atoms, 6 k-points) on 16 vCPUs (AMD EPYC), summing to 8.9 min.", "Together these used 31 vCPU-hours.", "These runs were for 5 cuts of its faces together."]}}